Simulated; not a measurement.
{"formula": "NiSnSe4", "space_group": "C2/m", "property": "electric field gradients and quadrupole couplings", "method": {"name": "r²SCAN+rVV10", "program": "our DFT code", "known_error": "In our tests on 74 crystals, 83 quadrupole couplings of various elements lay typically 10% from the measured ones, and within 25% four times in five, though small ones can be far off."}, "notes": ["The gradients are for atoms at rest. Vzz is the tensor's principal value of largest size. A coupling is the size of eQVzz/h, for the isotope's tabulated quadrupole moment Q (Stone, IAEA, INDC(NDS)-0833, 2021). A site's number counts its element's sites in the structure's order.", "Spin–orbit coupling is left out, which can move the gradients at and beside Sn. In our tests it moved some heavy elements' by next to nothing, and Bi's in Bi₂Se₃ by over half.", "The gradient at Ni is less sure than the known error says. In our repeats of gradients over 0.3 × 10²¹ V/m² that passed our other checks, our DFT code's and VASP's sizes differed by over a quarter at 17 of 48 sites of Ni and 12 of 44 of Ir, against 4% of all others."], "caution": "Some of these results are doubtful; see the notes after them.", "structure": {"cell": {"a": 11.377, "b": 3.705, "c": 6.372, "beta": 100.37}, "sites": [["Ni", "2a", 0, 0, 0], ["Sn", "2d", 0, 0.5, 0.5], ["Se", "4i", 0.1325, 0, 0.3454], ["Se", "4i", 0.3818, 0, 0.0979]], "relaxed_in": "r²SCAN+rVV10", "starting_structure": "a calculated one from the Open Quantum Materials Database"}, "values": {"sites": {"Ni": {"Vzz_1e21_V_per_m2": -1.66, "asymmetry": 0.37, "Vzz_axis": "at 51° to its shortest bond (to Se)", "isotope": "61Ni", "quadrupole_coupling_size_MHz": 6.51, "highest_NQR_line_MHz": 3.33}, "Sn": {"Vzz_1e21_V_per_m2": -2.54, "asymmetry": 0.32}, "Se1": {"Vzz_1e21_V_per_m2": 11.3, "asymmetry": 0.11}, "Se2": {"Vzz_1e21_V_per_m2": -11.5, "asymmetry": 0.73}}}, "ground_state": {"method": "r²SCAN+rVV10", "program": "our DFT code", "energy_above_hull_meV_per_atom": 62, "magnetic_order": "none"}, "notes_on_the_results": {"notes": ["By Löwdin's projections, Ni's d orbitals hold 8.66 electrons, and dxy + dx²−y² − (dxz + dyz)/2 − dz² is −0.07, with z along the axis of Vzz. These counts move charge from anions to cations, so they compare only between sites with like neighbours, and to about 0.03 electron. A positive imbalance makes Vzz more positive, but uneven p orbitals, which aren't counted, often outweigh it.", "At Sn, Se1 and Se2, a coarser mesh of k-points may change the gradient by up to a quarter, or by 0.04 × 10²¹ V/m² where it is small.", "The remaining notes are on the crystal's structure and ground state.", "The crystal's relaxation began in space group P-1 with 6 atoms in the primitive cell, and ended within 0.03 Å of the higher symmetry of space group C2/m."]}, "run_times": {"this_property": ["Our DFT code, r²SCAN+rVV10 single point with electric field gradients, 2 runs (6 atoms): 30 s (1,496 k-points) and 43 s (3,168 k-points) on 16 vCPUs (AMD EPYC).", "Our DFT code, r²SCAN+rVV10 single point (6 atoms, 756 k-points): 23 s on 16 vCPUs (AMD EPYC).", "Together these used 26 vCPU-minutes."]}}